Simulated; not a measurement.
{"formula": "InGa7O12", "space_group": "P-1", "property": "orbital make-up of the electronic states", "method": {"name": "r²SCAN, with Löwdin's projections of the states", "program": "our DFT code", "known_error": "In our tests on 61 crystals, our DFT code and VASP agreed within 0.05 eV on a centre and 1 point on a share nine times in ten, but another choice of orbitals often changes a share by 10 to 60% of itself, and typically moves a centre by 0.1 eV, or by 0.3 for an early metal's d and 0.7 for a metal's p."}, "notes": ["Our DFT code projects the states on free atoms' orbitals, made orthogonal by Löwdin's method, and our own script averages over energy, so counts and shares are approximate.", "A shell's centre is the mean energy of the middle 80% of its filled states, over all its element's atoms, and its marks are the means around their 10% and 90% points. Its count includes its share of the bonds, so a formally empty shell has one too.", "What a shell has below the lowest energy that is counted, as in the 2s bands of N, O and F, is left out, so its count can be short.", "Energies are from the valence-band top, and states are counted down to −12 eV, or −17 for In 5s and Ga 4s. A shell may have gaps between its marks, so its centre is a mean and needn't be a level. Weight in a distant band can pull a mark far out, and the centre too.", "The shares of the highest filled and the lowest empty state are means over any states that are degenerate with them. Those within 0.3 eV can differ, since a flatter band nearby can outweigh that state.", "The rest of the states lies in shells that aren't named, such as most elements' outer s, or in no orbital, as between the atoms.", "These states are calculated without spin–orbit coupling, which would split In 5p.", "The remaining notes are on the crystal's structure and ground state.", "The gap in r²SCAN is typically 20 to 30% too narrow, by our tests."], "values": {"filled_shells": {"In 5s": {"electrons_per_atom": 0.5, "centre_eV": -4.77, "lower_mark_eV": -6.0, "upper_mark_eV": -2.9}, "In 5p": {"electrons_per_atom": 0.7, "centre_eV": -3.04, "lower_mark_eV": -5.1, "upper_mark_eV": -1.4}, "Ga 4s": {"electrons_per_atom": 0.5, "centre_eV": -5.6, "lower_mark_eV": -7.1, "upper_mark_eV": -3.4}, "Ga 4p": {"electrons_per_atom": 0.7, "centre_eV": -3.38, "lower_mark_eV": -5.4, "upper_mark_eV": -1.7}, "O 2p": {"electrons_per_atom": 4.9, "centre_eV": -2.33, "lower_mark_eV": -5.4, "upper_mark_eV": -0.5}}, "shares_within_0.3_eV_of_the_valence_band_top_percent": {"O 2p": 97, "the rest": 2}, "shares_within_0.3_eV_of_the_conduction_band_bottom_percent": {"Ga 4s": 50, "In 5s": 10, "O 2p": 6, "Ga 4p": 3, "In 5p": 1, "the rest": 30}, "shares_of_the_highest_filled_state_percent": {"O 2p": 98, "the rest": 2}, "shares_of_the_lowest_empty_state_percent": {"Ga 4s": 55, "In 5s": 11, "O 2p": 1, "Ga 4p": 1, "the rest": 32}}, "structure": {"cell": {"a": 7.648, "b": 7.747, "c": 8.508, "alpha": 72.23, "beta": 75.52, "gamma": 67.08}, "sites": [["In", "2i", 0.0227, 0.2895, 0.2882], ["Ga", "2i", 0.0923, 0.0959, 0.7071], ["Ga", "2i", 0.1645, 0.6662, 0.0469], ["Ga", "2i", 0.2274, 0.4593, 0.4589], ["Ga", "2i", 0.2801, 0.0402, 0.0355], ["Ga", "2i", 0.3498, 0.8414, 0.4509], ["Ga", "2i", 0.4175, 0.4071, 0.7948], ["Ga", "2i", 0.4774, 0.2107, 0.2099], ["O", "2i", 0.0352, 0.3173, 0.536], ["O", "2i", 0.0561, 0.2724, 0.0384], ["O", "2i", 0.1259, 0.8711, 0.1334], ["O", "2i", 0.1369, 0.8988, 0.6093], ["O", "2i", 0.2163, 0.4606, 0.6877], ["O", "2i", 0.2259, 0.4456, 0.2201], ["O", "2i", 0.3023, 0.0197, 0.8104], ["O", "2i", 0.3021, 0.0537, 0.2687], ["O", "2i", 0.3708, 0.6182, 0.8786], ["O", "2i", 0.3724, 0.6361, 0.3702], ["O", "2i", 0.4452, 0.2248, 0.4411], ["O", "2i", 0.4649, 0.1912, 0.973]], "relaxed_in": "r²SCAN", "starting_structure": "an ordered model of a disordered alloy, made by putting other elements into a structure from the Materials Project or the Crystallography Open Database and relaxing it with the learned potential PET-OMat"}, "ground_state": {"method": "r²SCAN", "program": "our DFT code", "energy_above_hull_meV_per_atom": 7, "magnetic_order": "none"}, "run_times": {"this_property": ["Our DFT code, r²SCAN single point with density of states (40 atoms, 48 k-points, 448-point k-mesh for the density of states): 2.4 min on 16 vCPUs (AMD EPYC)."]}}